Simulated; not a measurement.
{"formula": "YRhGa", "space_group": "Pnma", "property": "phonon spectrum", "method": {"name": "harmonic phonons by finite displacements in r²SCAN", "program": "The DFT code for the forces and phonopy 4.13 for the interpolation, with our own scripts for the force constants and sums", "known_error": "In our tests on crystals that r²SCAN makes metals without moments, the entropy at 298 K was typically 2% from the measured one and at worst 13% too low (13 crystals), the highest optical frequency at Γ, without any longitudinal shift, typically 4% and at worst 14% (14), and the zone's boundary wasn't tested."}, "notes": ["The force constants are from frozen waves at 10 distinct wavevectors, on a superlattice that is at least 15 Å across.", "The electrons are smeared by 0.15 eV, which weakens any anomaly that comes from the Fermi surface.", "The sums over the modes are given whether or not the crystal survives to each temperature, and leave out anharmonicity, thermal expansion and the electrons' part.", "The k-points can move a metal's low modes far: in our tests a denser mesh raised one by half in one metal, and made a large imaginary one real in another.", "An instability that the Fermi surface causes between the calculated wavevectors could be missed, as could a weak one to a uniform strain.", "The Debye temperature is that of a Debye spectrum with the same mean frequency, and can lie far from the usual one, which rests on the sound waves.", "The dispersion's lines are in the reciprocal axes of the conventional cell, and run from Γ up to the wave that doubles the primitive cell. A point with * is interpolated, which is least sure for the lowest branches, and can make a real mode imaginary.", "Wavevectors q are in the reciprocal axes of the conventional cell."], "caution": "The crystal's structure or ground state is in some doubt; see the notes after the results.", "structure": {"cell": {"a": 6.802, "b": 4.309, "c": 7.71}, "sites": [["Y", "4c", 0.0264, 0.25, 0.1885], ["Rh", "4c", 0.2721, 0.25, 0.8903], ["Ga", "4c", 0.1553, 0.25, 0.5689]], "relaxed_in": "r²SCAN", "starting_structure": "a calculated one from the Materials Project"}, "values": {"has_imaginary_modes": false, "highest_frequency_cm-1": 208, "optical_frequencies_at_gamma_cm-1": [61, 88, 92, 93, 97, 99, 108, 113, 118, 120, 125, 131, 135, 137, 138, 138, 140, 143, 144, 148, 156, 170, 172, 173, 174, 174, 182, 186, 188, 189, 192, 200, 202], "frequencies_at_zone_boundary_cm-1": {"q = (0, 0, 1/2)": [42, 42, 58, 58, 94, 94, 95, 95, 98, 98, 115, 115, 118, 118, 120, 120, 125, 125, 140, 140, 147, 147, 150, 150, 170, 170, 172, 172, 176, 176, 187, 187, 194, 194, 204, 204], "q = (1/2, 0, 0)": [42, 42, 48, 48, 90, 90, 95, 95, 99, 99, 110, 110, 125, 125, 128, 128, 131, 131, 137, 137, 142, 142, 153, 153, 165, 165, 175, 175, 179, 179, 186, 186, 192, 192, 199, 199], "q = (0, 1/2, 0)": [58, 58, 81, 81, 86, 86, 90, 90, 92, 92, 114, 114, 118, 118, 123, 123, 131, 131, 134, 134, 147, 147, 152, 152, 159, 159, 166, 166, 180, 180, 194, 194, 200, 200, 205, 205], "q = (1/2, 1/2, 0)": [64, 64, 64, 64, 89, 89, 89, 89, 104, 104, 104, 104, 123, 123, 123, 123, 136, 136, 136, 136, 145, 145, 145, 145, 160, 160, 160, 160, 185, 185, 185, 185, 204, 204, 204, 204], "q = (1/2, 1/2, 1/2)": [66, 66, 66, 66, 86, 86, 86, 86, 107, 107, 107, 107, 127, 127, 127, 127, 132, 132, 132, 132, 146, 146, 146, 146, 166, 166, 166, 166, 187, 187, 187, 187, 197, 197, 197, 197], "q = (0, 1/2, 1/2)": [68, 68, 75, 75, 84, 84, 101, 101, 104, 104, 104, 104, 125, 125, 126, 126, 129, 129, 134, 134, 142, 142, 158, 158, 164, 164, 166, 166, 184, 184, 193, 193, 194, 194, 201, 201], "q = (1/2, 0, 1/2)": [68, 68, 70, 70, 74, 74, 74, 74, 103, 103, 113, 113, 128, 128, 129, 129, 137, 137, 142, 142, 143, 143, 147, 147, 158, 158, 168, 168, 177, 177, 185, 185, 192, 192, 208, 208]}, "dispersion_cm-1": {"(ζ, 0, 0)": {"ζ = 0": [0, 0, 0, 61, 88, 92, 93, 97, 99, 108, 113, 118, 120, 125, 131, 135, 137, 138, 138, 140, 143, 144, 148, 156, 170, 172, 173, 174, 174, 182, 186, 188, 189, 192, 200, 202], "ζ = 1/4*": [17, 26, 50, 63, 70, 87, 88, 99, 100, 112, 112, 120, 122, 126, 127, 130, 134, 137, 137, 138, 142, 147, 148, 156, 164, 169, 172, 175, 178, 180, 186, 188, 192, 194, 196, 202], "ζ = 1/2": [42, 42, 48, 48, 90, 90, 95, 95, 99, 99, 110, 110, 125, 125, 128, 128, 131, 131, 137, 137, 142, 142, 153, 153, 165, 165, 175, 175, 179, 179, 186, 186, 192, 192, 199, 199]}, "(0, ζ, 0)": {"ζ = 0": [0, 0, 0, 61, 88, 92, 93, 97, 99, 108, 113, 118, 120, 125, 131, 135, 137, 138, 138, 140, 143, 144, 148, 156, 170, 172, 173, 174, 174, 182, 186, 188, 189, 192, 200, 202], "ζ = 1/4*": [15, 51, 64, 80, 84, 90, 91, 97, 99, 101, 102, 113, 117, 117, 122, 123, 133, 135, 136, 141, 141, 148, 151, 159, 163, 164, 166, 170, 180, 184, 189, 194, 198, 200, 200, 201], "ζ = 1/2": [58, 58, 81, 81, 86, 86, 90, 90, 92, 92, 114, 114, 118, 118, 123, 123, 131, 131, 134, 134, 147, 147, 152, 152, 159, 159, 166, 166, 180, 180, 194, 194, 200, 200, 205, 205]}, "(0, 0, ζ)": {"ζ = 0": [0, 0, 0, 61, 88, 92, 93, 97, 99, 108, 113, 118, 120, 125, 131, 135, 137, 138, 138, 140, 143, 144, 148, 156, 170, 172, 173, 174, 174, 182, 186, 188, 189, 192, 200, 202], "ζ = 1/4*": [21, 29, 50, 60, 81, 85, 92, 98, 104, 110, 111, 117, 120, 122, 130, 130, 131, 132, 135, 142, 145, 145, 148, 153, 168, 170, 172, 174, 175, 181, 186, 188, 192, 193, 202, 203], "ζ = 1/2": [42, 42, 58, 58, 94, 94, 95, 95, 98, 98, 115, 115, 118, 118, 120, 120, 125, 125, 140, 140, 147, 147, 150, 150, 170, 170, 172, 172, 176, 176, 187, 187, 194, 194, 204, 204]}}, "density_of_states": {"bin_width_cm-1": 20, "percent_of_modes": [0, 1, 3, 7, 11, 14, 18, 14, 12, 14, 5]}, "mean_frequency_cm-1": 134, "mean_frequency_by_element_cm-1": {"Y": 133, "Rh": 118, "Ga": 151}, "debye_temperature_of_the_mean_frequency_K": 257, "widest_gap_cm-1": 0, "zero_point_energy_meV_per_atom": 25.0, "vibrational_free_energy_meV_per_atom": {"50 K": 24, "100 K": 20, "200 K": -3, "298 K": -37, "600 K": -186, "1000 K": -442}, "vibrational_entropy_J_per_K_mol_atoms": {"50 K": 4.3, "100 K": 14.0, "200 K": 28.5, "298 K": 37.9, "600 K": 55.0, "1000 K": 67.7}, "isochoric_heat_capacity_J_per_K_mol_atoms": {"50 K": 9.1, "100 K": 18.3, "200 K": 22.9, "298 K": 24.0, "600 K": 24.7, "1000 K": 24.9}, "isochoric_specific_heat_at_298_K_J_per_g_K": 0.275, "mean_on_site_force_constant_N_per_m": {"Y": 101, "Rh": 94, "Ga": 102}, "rms_displacement_along_one_axis_at_298_K_Å": {"Y": 0.092, "Rh": 0.095, "Ga": 0.096}, "rms_displacement_along_one_axis_at_0_K_Å": {"Y": 0.041, "Rh": 0.04, "Ga": 0.044}, "rms_displacement_by_axis_at_298_K_Å": {"Y": {"a": 0.093, "b": 0.096, "c": 0.086}, "Rh": {"a": 0.103, "b": 0.092, "c": 0.09}, "Ga": {"a": 0.107, "b": 0.094, "c": 0.085}}}, "ground_state": {"method": "r²SCAN", "program": "dft", "energy_above_hull_meV_per_atom": 0, "magnetic_order": "none"}, "notes_on_the_results": {"notes": ["The zone's boundary is listed only where a wave doubles the cell. The softest mode there has 42% of its kinetic energy on Rh, 31% on Y and 27% on Ga, and moves the atoms mostly along a.", "The spectrum has no gap wider than 6 cm⁻¹.", "The remaining notes are on the crystal's structure and ground state.", "Learned potentials relaxed some other structures of this formula and put them higher, and DFT didn't calculate them, so one may still be lower."]}, "run_times": {"this_property": ["r²SCAN single point, 69 runs: from 15 s (12 atoms, 512 k-points) to 4.8 min (48 atoms, 128 k-points) on 16 vCPUs, summing to 2.1 h.", "phonopy, phonon spectrum and thermal properties from given force constants (12 atoms): 1 s on 4 vCPUs (AMD EPYC).", "phonopy, phonon density of states from given force constants (12 atoms): 1 s on 4 vCPUs (AMD EPYC).", "phonopy, phonon dispersion from given force constants (12 atoms): 1 s on 4 vCPUs (AMD EPYC).", "Together these used 34 vCPU-hours."]}}